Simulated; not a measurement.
{"formula": "ZrO2", "space_group": "Pbca", "property": "point defect", "of": {"defect": "Zr vacancy"}, "method": {"name": "r²SCAN supercell at one k-point, searched from several starting structures in PBEsol, corrected for its size, and set against HSE06's band edges", "program": "VASP 6.6.1, with our DFT code for the band edges and the permittivity, and pydefect 0.10.1 for the correction"}, "notes": ["Charges from +2 to −4 were calculated, in a supercell of 96 atoms whose images lie 10.5 Å apart. There, at one mean-value k-point, away from Γ, VASP relaxed 84 defect structures with PBEsol, and then, with r²SCAN, the best at each charge that the defect held. A relaxation stops, often at its first step in the second functional, once it is predicted to gain under 4 meV more in the first or 8 meV in the second, and that gain is counted. One that runs out of steps may have up to 50 meV left. The size correction (after Kumagai and Oba) uses a static permittivity of 22 to 28 by axis.", "At a charge of −2 or above, the vacancy's holes can bond the anions around it in many ways. So further starting structures brought those anions together, or moved one towards the empty site. The most promising new structures, if any, were also relaxed in r²SCAN, and count where it finds them clearly lower. A still lower one isn't ruled out.", "The remaining notes are on the crystal's structure and ground state.", "The gap in r²SCAN is typically 20 to 30% too narrow, by our tests."], "values": {"host_band_gap_eV": 5.38, "stable_charges": [2, 1, 0, -1, -4], "further_charges_may_be_stable": true, "transition_levels": [{"charges": "+2/+1", "above_valence_band_eV": 1.07, "below_conduction_band_eV": 4.3}, {"charges": "+1/0", "above_valence_band_eV": 1.26, "below_conduction_band_eV": 4.12}, {"charges": "0/-1", "above_valence_band_eV": 1.47, "below_conduction_band_eV": 3.91}, {"charges": "-1/-4", "above_valence_band_eV": 1.89, "below_conduction_band_eV": 3.49}], "formation_energy_with_fermi_level_at_valence_band_top_eV": {"+2": 4.44, "+1": 5.52, "0": 6.78, "-1": 8.25, "-2": 10.22, "-4": 13.92}, "formation_energy_with_fermi_level_in_mid_gap_eV": 3.17, "growth_for_these_energies": {"favours_the_defect": "most", "chemical_potentials_from_elements_at_0_K_eV": {"Zr": -8.98}, "in_equilibrium_with": ["O₂ gas at 1000 K and 1 bar"]}, "opposite_growth": {"chemical_potentials_from_elements_at_0_K_eV": {"Zr": -0.43}, "in_equilibrium_with": ["solid ZrO (structure by analogy)"], "adds_to_formation_energy_eV": 8.55}, "unpaired_electrons": {"+2": 2, "+1": 1, "0": 0, "-1": 1, "-4": 0}, "capture_of_a_carrier": {"charge_before": -1, "captures": "electron", "zero_phonon_line_eV": 3.41, "relaxation_energy_eV": 1.36, "mean_phonon_energy_meV": 80, "huang_rhys_factor": 17.0, "classical_barrier_to_nonradiative_capture_eV": 0.77, "emission_peak_if_radiative_eV": 2.04, "emission_width_at_300_K_eV": 0.81}}, "structure": {"cell": {"a": 5.099, "b": 10.092, "c": 5.27}, "sites": [["Zr", "8c", 0.247, 0.1156, 0.0342], ["O", "8c", 0.0021, 0.0222, 0.7388], ["O", "8c", 0.1277, 0.7104, 0.3742]], "relaxed_in": "r²SCAN", "starting_structure": "a calculated one from the Materials Project"}, "ground_state": {"method": "r²SCAN", "program": "our DFT code", "energy_above_hull_meV_per_atom": 13, "magnetic_order": "none"}, "notes_on_the_results": {"notes": ["Aligned by the mean electrostatic potential, HSE06's valence-band top lies 0.73 eV below r²SCAN's, and its conduction-band bottom 0.37 eV above r²SCAN's, whose gap is 4.27 eV with the supercell's settings. Unless it is said below, a deep level stays put while those edges move, so its depth changes by that edge's shift.", "The level (−1/−4) takes more than one electron at once, but there the charge −2 lies 0.08 eV higher and −3 lies 0.09 eV higher with its hole self-trapped (and its self-interaction taken out), so near that a negative U isn't shown.", "At a charge of −4, its 7 nearest O (at first 2.05 to 2.23 Å away) move by 0.2 to 0.4 Å outwards. At a charge of −1, with one unpaired electron and 90% of the atoms' spin on two O, one O atom nearby moves 1.0 Å, and then has 1 O at 1.36 Å. At a charge of 0, one O atom nearby moves 1.8 Å, and then has 2 O at 1.48 Å. At a charge of +1, with one unpaired electron and 85% of the atoms' spin on three O, one O atom nearby moves 1.7 Å, and then has 2 O at 1.38 Å. At a charge of +2, with two unpaired electrons and 85% of the atoms' spin on two O, one O atom nearby moves 1.2 Å away from the site, and then has 1 O at 1.48 Å, while 2 other O atoms move 0.7 to 1.1 Å towards the site, and 4 atoms have between them formed 2 O–O bonds of 1.24 to 1.48 Å.", "At a charge of −1 the defect can capture an electron from the conduction-band bottom, which frees 3.41 eV. The atoms then move, by 2.2 amu^½ Å in mass-weighted distance, and give 1.36 eV to phonons, so the emission peaks at 2.04 eV. Of that relaxation, 0.32 eV is the correction for the cell's size, mostly for the ions' polarisation beyond it. The motion and its forces are only those within the cell. By the forces that set off that motion, the phonons' mean energy is 80 meV, and so the Huang–Rhys factor is 17. That makes the band 0.78 eV wide at half its height in the cold, and 0.81 eV at 300 K. The two states' parabolas cross 0.77 eV up, which is the classical barrier to capture without light. Any error in HSE06's gap passes into these energies. This capture is at the level (−1/−2), 1.97 eV above the valence-band top and 3.41 eV below the conduction-band bottom. That isn't among the levels above, since the state at a charge of −2 misses being stable by 0.08 eV where it comes nearest. In that state, its 7 nearest O (at first 2.05 to 2.23 Å away) move by up to 0.4 Å outwards and 0.3 Å inwards, and two O have formed a bond of 1.49 Å. Stiff modes rule the phonons' mean energy, so the Huang–Rhys factor is a lower bound. In our tests in GaN, this method's emission peaks were 0.15 to 0.9 eV too low.", "With the Fermi level at the valence-band top, the formation energy is 12.12 eV at a charge of −3. By these runs that charge is never stable.", "O₂ is taken as no richer than at 1000 K and 1 bar, and all else is at 0 K. With the Fermi level less than 1.90 eV below the conduction-band bottom its energy is below zero, so it would form until it had pushed the Fermi level back.", "The size correction reaches 2.3 eV, so the energy at a charge of −4 is less sure. The charges +1 and 0 are stable by 0.11 eV at most, which is within this method's error, so they may not all be stable. Each charge's spin was chosen at a k-point that splits degenerate levels, and in PBEsol unless another came close there, so a higher one may be the true one. Only the nearest neighbours are listed, so longer bonds may be left out. HSE06 often makes so wide a gap too narrow, by a few tenths of an eV or, in the widest, by over 2 eV, so levels may lie further from one edge or both than is given, and one just inside the true gap may be missed. The edges' error also passes into the formation energies of charged states, and of those with a shallow or localised carrier.", "The remaining notes are on the crystal's structure and ground state.", "The crystal lies 13 meV per atom above another structure of this formula, a measured one (COD 2300296) in space group P2_1/c."], "on_the_method": {"known_error": "This sort of defect wasn't checked systematically, but donors' levels deeper than 0.1 eV were 0.4 eV from measured ones on average, and anion vacancies' 0.6 eV; formation energies were 0.5 eV off for Schottky and Frenkel pairs, nearly all in halides, and a like calculation of neutral oxygen vacancies was 0.8 eV off."}}, "run_times": {"this_property": ["Our DFT code, r²SCAN single point (24 atoms, 48 k-points): 15 s on 4 vCPUs (AMD EPYC).", "Our DFT code, HSE06 single point with band energies (24 atoms, 18 k-points, bands at 3 k-points): 66 s on 16 vCPUs (AMD EPYC).", "Our DFT code, r²SCAN single point with band energies (24 atoms, 64 k-points, bands at 4 k-points): 18 s on 4 vCPUs (AMD EPYC).", "Our DFT code, r²SCAN DFPT Γ-point phonons, permittivity and Born charges with their ground state (24 atoms, 48 k-points, further k-points of its own for the field's response): 71 s on 16 vCPUs (AMD EPYC).", "pydefect, finite-size charge corrections, 84 runs: 2 to 4 s each on 4 vCPUs, summing to 3.4 min.", "Its runs, timed or not, include those on the perfect crystal, and any on an element, but not those behind its hull of competing phases."]}}